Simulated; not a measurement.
{"step": "cyclo[CH2CH2CH2CH2CH2CH2CHCH]* → cyclo[CH2CH2CH2CHCH2CH2CHCH]* + H*", "face": "IrSi(011)", "about": "Part of a network of reactions for the thermal atomic layer deposition of IrSi on itself. The slab was cut from the crystal at rev-vdW-DF2's lattice (a = 5.556, b = 3.295, c = 6.265 Å), and is 7.4 Å thick, with its lowest 50% of atoms held and Si outermost. In rev-vdW-DF2 it had the lowest surface energy, by only 1 to 3%, of 38 endings of 9 low-index faces that aren't polar, each in its smallest cell, at chemical potentials midway between those of the film's equilibria with its two neighbouring solids. In rev-vdW-DF2's tests of this slab with Cl, CO and an adatom, a finer k-mesh than the energies' moved an energy of adsorption by up to 0.03 eV (1.6%), and more held layers by 0.07 eV (4.1%), where the percentages are of those energies' mean size.", "method": "Plane-wave PAW DFT in our DFT code. rev-vdW-DF2 made the structures and vibrations, from starts that learned potentials proposed, and r²SCAN+rVV10, optB88-vdW and RPBE are single points on those structures. optB88-vdW is close kin to rev-vdW-DF2, so their agreement shows little, and RPBE has no dispersion, so it binds large fragments too weakly. A star marks what is adsorbed. Each fragment is alone in its cell on a clean face, where a film that grows is crowded and rough. Energies are electronic, with no zero-point energy unless they say so. The slab is Ir48Si48, with its lowest 48 atoms held, in a cell of 1.57 nm² by 25 Å, with a dipole correction. Its k-mesh is 2×2 shifted for structures and 2×2 shifted for energies, which are extrapolated from a Gaussian smearing of 0.2 eV. Each energy had a search for lower electronic states. rev-vdW-DF2's also tested for a magnet, and the other methods have spin only where it found one. Wavenumbers are with the slab held still, so by the reduced mass the stretch of a bond to one of its atoms is too low, by up to about half where that atom is much the lighter. Reactants and products are each at their lowest found, and apart, from runs that aren't among those timed here. Free molecules and solids were relaxed in rev-vdW-DF2 too, in cells and meshes of their own, and each method has one cutoff for them and the slab. Atoms count as bonded within 1.22 times the sum of their covalent radii plus 0.1 Å, and hollows of different stacking aren't told apart.", "search": "The learned potential PET-MAD began 18 scans and 40 guesses with the bonds half made, and refined the lowest, which it also tried at 24 other places. Another learned potential climbed from 32 copies of the lowest tops. DFT tried 3 of the lowest paths, and a lower one may exist. Moves between sites and conformers are taken to be faster than the step. One calculator jumped between all these structures, which is the likely cause of any warning on its trajectory's energy.", "known_errors": ["Against 15 barriers of small molecules on Ru, Rh, Ir and NiAl, derived from measurements (three are those of functionals that match molecular beams, one of them RPBE), the mean absolute error was 0.41 eV (46% of the mean size) in rev-vdW-DF2, 0.50 (55%) in r²SCAN+rVV10, 0.35 (39%) in optB88-vdW and 0.16 (18%) in RPBE. On average rev-vdW-DF2 put the 7 from the gas 0.56 eV (77%) too low, the 5 splittings on the surface 0.29 eV (31%) too low and the 3 recombinations 0.28 eV (22%) too high. In rev-vdW-DF2, 29 differences between them of over 0.2 eV (0.87 on average) were 58% off, and 86% had the right sign. So rev-vdW-DF2 missed our pass mark (0.2 eV and 25%, with differences under 50% off and 85% right in sign). RPBE met it. Trends between faces are barely tested. No measured case had a halogen, a precursor or a large ligand, or was on Mo or a silicide.", "A random 162 steps were searched again on PET-MAD alone, about three times as hard and from another seed. In rev-vdW-DF2 its top was over 0.1 eV lower (about 14% of a typical barrier) in 24, and that much higher in 11. Only 10 of the lower ones were converged saddles that lead to the products, and those were at most 0.5 eV lower.", "As a test of the program alone, VASP made r²SCAN+rVV10 single points on the same structures for 1099 steps of smaller fragments without spin. Its barriers differed from our DFT code's by a mean 0.004 eV (0.6% of their mean size), and by at most 0.03."], "outcome": "The top is a saddle that was converged on DFT's forces, with a negative curvature along its mode. DFT relaxations from its two sides gave the structures before and after it. Those could stop at 0.05 eV/Å, so either may be a shelf and no true minimum.", "top_above_the_reactants_eV": {"rev-vdW-DF2": 1.85, "r²SCAN+rVV10": 1.79, "optB88-vdW": 1.88, "RPBE": 2.2, "range": "0.41 eV, 21% of their mean size (0.09 eV without RPBE)"}, "top_above_the_free_molecule_eV": {"rev-vdW-DF2": 0.43, "r²SCAN+rVV10": 0.08, "optB88-vdW": 0.48, "RPBE": 2.09, "range": "2.01 eV, 261% of their mean size (0.40 eV without RPBE)", "signs": "agree"}, "reaction_energy_eV": {"rev-vdW-DF2": -0.25, "r²SCAN+rVV10": -0.46, "optB88-vdW": -0.14, "RPBE": 0.22, "range": "0.68 eV, 254% of their mean size (0.32 eV without RPBE)", "signs": "differ, but only by RPBE's"}, "rates": {"about": "By transition-state theory, at kT/h over the highest in free energy of the top and the two sides, with no tunnelling, diffusion or count of equivalent paths. Where two fragments meet, a constant is per site, and is to be multiplied by both coverages. The adsorbate's atoms vibrate harmonically on a rigid slab, with imaginary modes and those under 50 cm⁻¹ raised to that, which understates the entropy of what is loosely bound.", "°C": [200, 300, 400], "forward": {"rev-vdW-DF2_zero_point_change_to_the_top_eV": -0.22, "rev-vdW-DF2_prefactor_over_the_top_at_300_°C_per_s": "2.0e+12", "log10_rate_constant_per_s": {"rev-vdW-DF2": [-5.1, -2.0, 0.2], "r²SCAN+rVV10": [-4.5, -1.5, 0.6], "optB88-vdW": [-5.4, -2.3, 0.0], "RPBE": [-8.8, -5.1, -2.4], "range": [4.3, 3.6, 3.0], "range_without_RPBE": [0.9, 0.8, 0.6]}}, "backward": {"rev-vdW-DF2_zero_point_change_to_the_top_eV": -0.09, "rev-vdW-DF2_prefactor_over_the_top_at_300_°C_per_s": "8.2e+12", "log10_rate_constant_per_s": {"rev-vdW-DF2": [-8.5, -4.7, -2.1], "r²SCAN+rVV10": [-10.2, -6.1, -3.3], "optB88-vdW": [-7.8, -4.1, -1.5], "RPBE": [-7.3, -3.7, -1.2], "range": [2.9, 2.4, 2.1], "range_without_RPBE": [2.4, 2.0, 1.8]}}, "from_the_gas": {"about": "Of an ideal gas that is trapped at every collision, and then either leaves or takes this step, on 15 sites a nm².", "collisions_per_site_and_s_at_10_Pa": [7700.0, 7000.0, 6400.0], "log10_chance_per_collision": {"rev-vdW-DF2": [-8.9, -8.3, -7.9], "r²SCAN+rVV10": [-5.2, -5.3, -5.3], "optB88-vdW": [-9.5, -8.8, -8.3], "RPBE": [-26.6, -23.0, -20.3], "range": [21.4, 17.7, 15.0], "range_without_RPBE": [4.3, 3.5, 3.0]}}}, "in_rev-vdW-DF2": {"apart": {"cyclo[CH2CH2CH2CH2CH2CH2CHCH]*": "C to 1 Ir; C to 1 Si", "cyclo[CH2CH2CH2CHCH2CH2CHCH]*": "C to 1 Ir; C to 1 Si (×2)", "H*": "H to 1 Ir"}, "along_the_path": {"before": {"eV_against_the_top_on_the_structures_mesh": -1.83, "parting_C11–H12_Å": 1.11, "bonded": "C to 1 Si; C to 1 Ir"}, "top": {"eV_against_the_top_on_the_structures_mesh": 0.0, "parting_C11–H12_Å": 2.02, "bonded": "C to 1 Si; C to 1 Ir; H to 1 Si"}, "after": {"eV_against_the_top_on_the_structures_mesh": -0.34, "parting_C11–H12_Å": 3.15, "bonded": "C to 1 Si; C to 1 Ir; H to 1 Si"}}, "at_the_top": {"bonds_to_the_slab_Å": {"C1–Si(s)": [1.93], "C3–Ir(s)": [2.17], "H12–Si(s)": [1.59]}, "own_bonds_Å": {"C1–C3": 1.54, "C3–C5": 1.52, "C5–C8": 1.56, "C8–C11": 1.49, "C11–C14": 1.5, "C14–C17": 1.55, "C1–C20": 1.55, "C17–C20": 1.54}, "bader_charge_e": -1.02, "bader_charges_e": {"C1": -0.6, "C3": -0.1, "C5": 0.04, "C8": 0.04, "C11": -0.03, "C14": 0.02, "C17": 0.03, "C20": 0.05}, "work_function_eV": {"clean": 4.95, "with_it": 4.18}, "d_band_centre_of_the_bonded_atoms_when_clean_eV": -2.08, "moment_of_the_cell_μB": 0.44, "largest_move_of_a_slab_atom_Å": 0.24, "wavenumbers_cm-1": "484i 71 93 115 132 187 206 244 291 307 335 363 408 484 541 564 662 676 721 731 762 791 826 862 894 937 960 971 995 1058 1063 1078 1103 1124 1142 1164 1178 1214 1222 1236 1247 1275 1304 1310 1314 1332 1354 1357 1382 1398 1417 1439 1444 2795 2805 2868 2882 2887 2893 2905 2912 2917 2942 2951 2977 3058", "structure_Å": "C1 0.00 0.00 1.91; H2 -0.53 0.87 2.35; C3 1.32 0.50 1.30; H4 2.00 -0.38 1.25; C5 2.05 1.56 2.10; H6 1.38 2.42 2.31; H7 2.91 1.96 1.53; C8 2.60 1.01 3.44; H9 1.74 0.85 4.12; H10 3.23 1.79 3.90; C11 3.37 -0.26 3.33; H12 4.49 0.14 1.70; H13 4.39 -0.25 3.72; C14 2.76 -1.62 3.36; H15 2.73 -1.86 4.46; H16 3.50 -2.34 2.97; C17 1.37 -2.03 2.79; H18 1.15 -3.00 3.26; H19 1.48 -2.27 1.71; C20 0.15 -1.11 2.97; H21 -0.75 -1.75 2.94; H22 0.16 -0.67 3.99; Si(s) -0.89 -0.26 0.23; Ir(s) 1.04 0.95 -0.81; Si(s) 5.00 0.15 0.20"}}, "notes": ["No barrier was sought between the gas and its adsorbed state."], "run_times": ["a search for a fragment's poses with the learned potential PET-MAD (118 atoms): 667 s on 16 vCPUs (AMD EPYC).", "a search for a step's saddles with the learned potential PET-MAD (118 atoms): 1,845 s on 16 vCPUs (AMD EPYC).", "rev-vdW-DF2 search for a saddle and its ends in our DFT code, with the learned potential PET-MAD choosing the steps, 2 runs (118 atoms): 992 to 1,773 s each on 16 vCPUs (AMD EPYC, Intel Xeon).", "rev-vdW-DF2 relaxation of a slab in our DFT code (96 atoms): 55 s on 16 vCPUs (AMD EPYC).", "rev-vdW-DF2 single point on a slab in our DFT code, with a search for lower electronic states, 4 runs (96 to 118 atoms): 29 to 398 s each on 16 vCPUs (AMD EPYC).", "r²SCAN+rVV10 single point on a slab in our DFT code, with a search for lower electronic states, 3 runs (96 to 118 atoms): 116 to 467 s each on 16 vCPUs (AMD EPYC, Intel Xeon).", "optB88-vdW single point on a slab in our DFT code, with a search for lower electronic states, 3 runs (96 to 118 atoms): 31 to 243 s each on 16 vCPUs (AMD EPYC).", "RPBE single point on a slab in our DFT code, with a search for lower electronic states, 3 runs (96 to 118 atoms): 21 to 711 s each on 16 vCPUs (AMD EPYC, Intel Xeon).", "searches for saddles and their ends with a learned potential, and not DFT (118 atoms): 13 s on one shared H100.", "rev-vdW-DF2 force constants of an adsorbate by finite differences in our DFT code, 8 runs (118 atoms): 741 to 4,439 s each on 16 vCPUs (AMD EPYC, Intel Xeon)."]}